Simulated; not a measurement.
{"formula": "K2PtCl6", "space_group": "Fm-3m", "property": "point defect", "of": {"defect": "K on Pt's site"}, "method": {"name": "r²SCAN+rVV10 supercell at one k-point, searched from several starting structures in PBEsol, corrected for its size, and set against HSE06's band edges", "program": "VASP 6.6.1, with our DFT code for the band edges and the permittivity, and pydefect 0.10.1 for the correction"}, "notes": ["Charges from +1 to −3 were calculated, in a supercell of 54 atoms whose images lie 11.8 Å apart. There, at one mean-value k-point, away from Γ, VASP relaxed 14 defect structures with PBEsol, and then, with r²SCAN+rVV10, the best at each charge that the defect held. A relaxation stops, often at its first step in the second functional, once it is predicted to gain under 4 meV more in the first or 8 meV in the second, and that gain is counted. One that runs out of steps may have up to 50 meV left. The size correction (after Kumagai and Oba) uses a static permittivity of 6.7.", "Each charge's spin was chosen at a k-point that splits degenerate levels, and in PBEsol unless another came close there, so a higher one may be the true one. Only the nearest neighbours are listed, so longer bonds may be left out.", "The remaining notes are on the crystal's structure and ground state.", "In our tests on compounds of Rh, Ir, Pd, Pt or Au with oxygen or a halogen, the gap in r²SCAN+rVV10 was typically 30 to 50% narrower than HSE06's, which may itself be too wide.", "With spin–orbit coupling a gap in r²SCAN+rVV10 is usually too narrow, so it needn't be nearer the real one than the gap without."], "caution": "Some of these results are doubtful; see the notes after them.", "structure": {"cell": {"a": 9.661}, "sites": [["K", "8c", 0.25, 0.25, 0.25], ["Pt", "4a", 0, 0, 0], ["Cl", "24e", 0.2407, 0, 0]], "relaxed_in": "r²SCAN+rVV10", "starting_structure": "a measured one from the Crystallography Open Database"}, "values": {"stable_charges": null, "transition_levels": null, "formation_energy_with_fermi_level_at_valence_band_top_eV": null, "formation_energy_with_fermi_level_in_mid_gap_eV": null}, "ground_state": {"method": "r²SCAN+rVV10", "program": "our DFT code", "energy_above_hull_meV_per_atom": 0, "magnetic_order": "none"}, "notes_on_the_results": {"notes": ["The band edges are HSE06's, by our DFT code, 3.1 eV apart. Aligned by the mean electrostatic potential, HSE06's valence-band top lies 0.73 eV below r²SCAN+rVV10's, and its conduction-band bottom 0.40 eV above r²SCAN+rVV10's, whose gap is 1.93 eV with the supercell's settings. These values leave out spin–orbit coupling, which narrows the ground state's gap by 0.13 eV. Unless it is said below, a deep level stays put while those edges move, so its depth changes by that edge's shift.", "The defect's levels aren't settled, since at a charge of +1 and −1 the whole cell rearranged. Started from the same rearrangement, the perfect supercell gains nothing that matters in PBEsol, so the rearrangement is the defect's own, and reaches too far for this cell.", "The study goes on without counting those runs of the defect, so none of the numbers below is settled. That leaves no calculated state at a charge of +1, though one there may be stable. It may lie far lower, so any formation energy below may be far too high, and any charge beyond those that were calculated is a guess. As the Fermi level rises through the gap, the defect's charge goes from 0 to −1, then −2, then −3. (0/−1) isn't settled: at a charge of 0, a further hole may well be held like the one before it, but this method can't show by how much. (−1/−2) lies 1.67 eV above the valence-band top and 1.40 eV below the conduction-band bottom. (−2/−3) lies 2.38 eV above the valence-band top and 0.69 eV below the conduction-band bottom. It isn't known whether the defect can turn positive. But one of the defect's orbitals is on the border between those that move with their band edge and those that don't, which leaves its level (−1/−2) unsettled.", "At a charge of −3, it has 6 Cl at 2.83 Å, where Pt had 6 Cl at 2.33 Å. At a charge of −2, with one unpaired electron and 74% of the atoms' spin on six Cl, it has 6 Cl at 2.80 to 2.84 Å, where Pt had 6 Cl at 2.33 Å. At a charge of −1, with two unpaired electrons and 67% of the atoms' spin on six Cl, it has 6 Cl at 2.82 Å, where Pt had 6 Cl at 2.33 Å.", "Formation energy, not settled: 6.78 eV with the Fermi level in mid-gap (8.07 eV or less at the valence-band top and 3.16 eV at the conduction-band bottom), with chemical potentials, counted from the elements at 0 K, of −3.45 eV for K and 0.00 eV for Pt, in equilibrium with elemental Pt and solid KCl from the Materials Project. By these energies the crystal can't form from Cl₂ at 1000 K and 1 bar (−1.20 eV for Cl), so the growth that needs the least of that gas is taken, whether or not it is the best.", "At a charge of −2 the defect can capture a hole from the valence-band top, which frees 1.67 eV. Its luminescence isn't settled, since its level (−1/−2) turns on whether one of its orbitals moves with a band edge, which is in doubt, so these numbers are only for information. The atoms then move, by 1.4 amu^½ Å in mass-weighted distance, and give 0.27 eV to phonons, so the emission peaks at 1.40 eV. Of that relaxation, 0.22 eV is the correction for the cell's size, mostly for the ions' polarisation beyond it. The motion and its forces are only those within the cell. They relax too little within the cell for the phonons' energy to be told from noise, but by a classical estimate the band is 0.28 eV wide at half its height at 300 K. As it came, that energy is 13 meV, for a Huang–Rhys factor of 19.8, which is only for information. The two states' parabolas cross 1.8 eV up, which is the classical barrier to capture without light. Any error in HSE06's gap passes into these energies.", "At a charge of +1 and −1 at least one starting structure didn't settle, or rearranged the whole cell, and is left out. This method has missed carriers that trap themselves on low-spin Co in its oxides, so it may miss one on Pt here, and a level near a band edge may in truth be deeper. Not every starting structure settled in the search for a distortion that traps a hole at a charge of −3, so a lower state at a charge of −2 may have been missed.", "These further numbers aren't settled. States at a charge of +1 and −1 aren't counted, since the whole cell rearranged. If they are counted, then by r²SCAN+rVV10's own states, at +1, 0, −1, −2 and −3, (0/−1) lies 1.36 eV inside the valence band, (+1/−1) lies 1.39 eV below the conduction-band bottom and (−1/−3) lies 0.59 eV below the conduction-band bottom. A carrier in a wide orbital is counted from its band edge there, and moves with it from r²SCAN to HSE06. The energy of so spread a hole depends on the cell. At its one k-point, the perfect crystal's highest filled level lies 0.01 eV below the valence-band top. The formation energy in mid-gap is then 5.58 eV, under the conditions of growth that favour the defect most. At a charge of −2 the search for a trapped hole found one that is bound by 2.58 eV, but without the hole that structure relaxes in PBEsol to 0.11 eV below the counted one at −3.", "The remaining notes are on the crystal's structure and ground state.", "An estimate puts this formula's other structure higher. It rests on a stored DFT result in our DFT code's r²SCAN, shifted by a fit to the scale of our DFT code's r²SCAN+rVV10. Only the shift depends on a structure that a learned potential relaxed."], "on_the_method": {"known_error": "This sort of defect wasn't checked systematically, but donors' levels deeper than 0.1 eV were 0.4 eV from measured ones on average, and anion vacancies' 0.6 eV; formation energies were 0.5 eV off for Schottky and Frenkel pairs, nearly all in halides, and a like calculation of neutral oxygen vacancies was 0.8 eV off."}}, "run_times": {"this_property": ["Our DFT code, r²SCAN single point, 2 runs (9 atoms): 4 s (4×4×4 k-mesh) and 6 s (6×6×6 k-mesh) on 4 vCPUs (AMD EPYC).", "Our DFT code, r²SCAN single point with band energies, 2 runs (9 atoms, 4×4×4 k-mesh): 5 s (bands at 20 k-points) and 6 s (bands at 3 k-points) on 4 vCPUs (AMD EPYC).", "Our DFT code, HSE06 single point (9 atoms, 4×4×4 k-mesh): 14 s on 16 vCPUs (Intel Xeon).", "Our DFT code, r²SCAN single point with band energies (9 atoms, 5×5×5 k-mesh, bands at 4 k-points): 5 s on 4 vCPUs (Intel Xeon).", "Our DFT code, r²SCAN DFPT Γ-point phonons, permittivity and Born charges with their ground state (9 atoms, 4×4×4 k-mesh, further k-points of its own for the field's response): 19 s on 16 vCPUs (Intel Xeon).", "pydefect, finite-size charge corrections, 25 runs: 2 to 4 s each on 4 vCPUs, summing to 66 s.", "Its runs, timed or not, include those on the perfect crystal, and any on an element, but not those behind its hull of competing phases."]}}